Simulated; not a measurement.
{"formula": "Mn2IrO6", "space_group": "Pnnm", "property": "magnetic ground state among collinear orders", "method": {"name": "r²SCAN+U (U = 1.7 eV on Mn)", "program": "The DFT code, and the DFT code for spin–orbit coupling, in r²SCAN's locally collinear form", "known_error": "On oxides and halides with a U in our tests, it told rightly whether a magnet has a net moment or is an antiferromagnet in 158 of 184, missed measured ordered moments by 0.3 μB on average, and gave an order to 10 of 11 that really have none. Its competing phases and elements may have used any of our builds. Put on one zero, their energies agreed within 0.13 meV per atom in nine of ten, but about one magnetic run in fifty ended in another state."}, "notes": ["The moments are spins alone, and a site's is that within a sphere whose radius is about 0.4 of its atom's shortest bond. That holds only a third to three quarters of a 4d or 5d ion's spin.", "A label such as O1 counts that element's sites, in the structure's order.", "The values with spin–orbit coupling rest on a further run, with no atom moved and the spins started along c. All the others leave it out.", "The polarisation is averaged over about 0.1 eV.", "The magnetic orders were compared without spin–orbit coupling, which is strong on Ir, and can change which is lowest."], "caution": "Some of these results are doubtful; see the notes after them.", "values": {"magnetic_order": "ferrimagnetic", "kind_of_order_is_decided_in_this_method": true, "net_moment_μB_per_formula_unit": 5.0, "magnetisation_T": 0.63, "site_moments_μB": {"Mn": 2.91, "Ir": -0.56, "O1": -0.17, "O2": -0.11}, "spin_polarisation_at_fermi_level_percent": 92, "whole_band_gap_of_the_insulating_spin_eV": 2.02, "with_spin_orbit": {"sizes_of_spin_moments_μB": {"Mn": 2.9, "Ir": 0.53, "O": {"from": 0.1, "to": 0.16}}, "net_spin_moment_μB_per_formula_unit": 5.07}, "without_it_on_the_same_k_points": {"sizes_of_spin_moments_μB": {"Mn": 2.9, "Ir": 0.56, "O": {"from": 0.11, "to": 0.16}}, "net_spin_moment_μB_per_formula_unit": 5.0}, "list_of_orders": [{"order": "parallel spins on Mn with Ir opposed", "energy_meV_per_magnetic_atom": 0}, {"order": "spins opposed in none of the Mn–Mn pairs at 3.00 Å, half at 3.54 Å and none at 4.37 Å", "energy_meV_per_magnetic_atom": 12.6}, {"order": "spins opposed in all of the Mn–Mn pairs at 3.00 Å, half at 3.54 Å and none at 4.37 Å (0.4 μB on Ir)", "energy_meV_per_magnetic_atom": 16.6}, {"order": "spins opposed in none of the Mn–Mn pairs at 3.00 Å, all at 3.54 Å and none at 4.37 Å (0.4 μB on Ir)", "energy_meV_per_magnetic_atom": 24}]}, "structure": {"cell": {"a": 4.366, "b": 5.07, "c": 8.321}, "sites": [["Mn", "4e", 0, 0, 0.1806], ["Ir", "2c", 0, 0.5, 0], ["O", "4g", 0.2152, 0.1535, 0], ["O", "8h", 0.2367, 0.6783, 0.1674]], "relaxed_in": "r²SCAN+U (U = 1.7 eV on Mn)", "starting_structure": "a calculated one from the Alexandria database"}, "ground_state": {"method": "r²SCAN+U", "program": "The DFT code, and the DFT code for spin–orbit coupling, in r²SCAN's locally collinear form", "energy_above_hull_meV_per_atom": 74}, "notes_on_the_results": {"notes": ["By their coarse meshes of k-points, the list's energies can be several meV off.", "Spins are opposed in all of the Ir–Mn pairs at 2.95 Å and in none of the Mn–Mn pairs at 3.00 Å.", "This is the lowest state found from 17 collinear starts. The list's distances and energies, per Mn or Ir atom, are from rougher runs with fewer k-points, on the structure relaxed from parallel spins. With the two compared states relaxed and with the full k-points, the best other state whose large spins aren't parallel (spins opposed in all of the pairs at 3.00 Å, half at 3.54 Å and none at 4.37 Å) lies 10.8 meV per Mn or Ir atom higher. The gap depends on the magnetic order: on the k-points of the final runs in r²SCAN+U, an order with opposed spins at +10.8 meV per Mn or Ir atom has a gap of about 0.5 eV, where the given order has none. The list leaves out further states, from +25 up.", "The electrons with a U may settle in several states, and this is the lowest that a search found in this cell.", "It is a half-metal, with its gap in the minority spin. The polarisation's average reaches an edge of that gap, so the polarisation isn't a half-metal's 100% in the other spin, and the crystal may only be near one.", "The crystal comes out as a metal with its U, which suits insulators: a U favours moments, and an order of charges or orbitals that would open a gap can be missed.", "That build's U acts on slightly different orbitals, and its runs started from the ground state's moments, but not from its filling of the orbitals. Of the runs with and without the coupling, the DFT code warned, as it usually does for a metal with a U, that a state with another order of spins, orbitals or charges may be lower and have a gap.", "With spin–orbit coupling, Ir's spin density can point many ways within each atom, and r²SCAN has no unique form for that. The run with it takes the locally collinear form, which follows the spin's direction at each point. The gap and Ir's spin can depend strongly on that choice, and on the code. The projected form, which is the DFT code's default and takes only the spin along one axis, tends to give narrower gaps, and the multicollinear form wider ones. None is known to be the most accurate.", "The integral of the spin density's size, whatever its direction, is 8.25 μB per formula unit with the coupling and 8.34 without it."]}}